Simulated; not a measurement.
{"material": "amorphous Hf₄₉Y₄₀La₁₁ oxide", "family": "amorphous high-κ oxides", "design": {"base": "Hf", "second": "Y", "second_percent": 40, "third": "La", "third_percent": 11, "fourth": null, "fourth_percent": 0, "nitrogen": 0}, "nominal_atomic_percent": {"Hf": 17.85, "La": 4.01, "O": 63.57, "Y": 14.57}, "method": "One cell of this glass, which learned potentials quenched from the melt and DFT then relaxed. One cell's values scatter about the glass's. Springs kept the hot anions from pairing. So fast a quench leaves more disorder than a real glass has, and the composition may really crystallise or unmix. VASP then calculated the cells in r²SCAN+rVV10 at one k-point, without spin. A cell counts as relaxed if no force is over 0.15 eV/Å. A learned potential proposes how the ions follow a strain or a field, and directions in which it slides are pinned. That can leave one cell's modulus a fifth too high. The moduli are Voigt's averages, an upper bound. Neighbours are counted within 1.32 times the cation's usual distance to its three nearest anions, and their means are over the cations. The mean bond length averages each kind of bond's median. The formation energy is from the elements' crystals and molecules, whose runs had their own cutoff and k-meshes, with no correction. The electrons' responses are plain r²SCAN's. The spectrum is of independent electrons on a finer mesh, with the empty bands raised by HSE06's shift. Tauc's line is fitted where α is 30,000 to 200,000 per cm, and no gap is given where it ends well below the cells' lowest transitions. The index is at 633 nm, from ε∞ in a finite field, with that spectrum's dispersion.", "check_against_measurements": {"summary": "Against measurements on dense films and bulk glasses of oxides and oxynitrides, this method's mean error, and its root-mean-square error in a change, were: density 1% low and 5% (45 cases); Young's modulus 18% low and 21% (29 cases); index 1% high and 3% (34 cases); dielectric constant κ 3% low and 37% (76 cases); Tauc gap 13% low and 23% (31 cases, and 1 with no value). Over amorphous materials of all sorts, they were 1% high and 2% for 50 bond lengths, and 1% high and 13% for 53 coordination numbers. No formation energy or thermal conductivity was compared.", "properties": {"density": {"bar": "met", "least_change_taken_as_resolved": "12%"}, "Young's modulus": {"bar": "missed, with an error in a change of 21% (23% among films), against a bar of 11% and 64% for predicting no change", "least_change_taken_as_resolved": "26%"}, "refractive index": {"bar": "missed, with an error in a change of 4.1% among films, against a bar of 3.5% and 19% for predicting no change", "least_change_taken_as_resolved": "7%"}, "dielectric constant κ": {"bar": "missed, with an error in a change of 37% (45% among films), against a bar of 15% and 90% for predicting no change", "least_change_taken_as_resolved": "57%"}, "Tauc gap": {"bar": "missed, with an error in a change of 23%, against a bar of 9% and 39% for predicting no change", "least_change_taken_as_resolved": "26%"}, "mean bond length": {"bar": "missed, with an error in a change of 2.7% among films, against a bar of 2% and 22% for predicting no change", "least_change_taken_as_resolved": "4%"}, "mean coordination number": {"bar": "missed, with an error in a change of 13% (15% among films), against a bar of 10% and 69% for predicting no change", "least_change_taken_as_resolved": "17%"}}}, "atoms_in_the_cell": {"Hf": 18, "La": 4, "O": 63, "Y": 14}, "density_g_per_cm3": 7.461, "youngs_modulus_gpa": 122.249, "mean_coordination": 6.472, "mean_bond_length_angstrom": 2.241, "formation_energy_ev_per_atom": -3.792, "bulk_modulus_gpa": 108.771, "shear_modulus_gpa": 46.565, "failures": [], "structure_from_the_learned_potential": {"cubic_cell_side_angstrom": 11.009, "positions_angstrom": {"Hf": [[3.408, 3.343, 3.078], [10.125, 8.822, 8.748], [7.528, 7.195, 6.434], [5.233, 0.879, 2.154], [4.055, 5.332, 0.028], [9.195, 7.391, 2.88], [8.844, 10.029, 5.702], [9.085, 1.052, 2.454], [2.259, 10.118, 8.625], [3.924, 8.669, 0.252], [10.233, 2.047, 10.687], [7.335, 1.753, 7.893], [0.34, 6.576, 10.783], [10.458, 1.257, 7.334], [3.977, 6.698, 5.165], [2.47, 6.853, 8.559], [3.268, 1.436, 10.797], [9.644, 4.201, 1.899]], "La": [[6.271, 5.496, 2.9], [7.279, 7.283, 10.678], [0.542, 9.898, 0.999], [0.872, 1.369, 4.167]], "O": [[2.475, 6.755, 10.803], [1.042, 5.42, 9.114], [1.519, 4.027, 3.665], [10.23, 5.581, 3.469], [5.819, 9.175, 10.332], [4.04, 4.912, 4.457], [0.086, 4.686, 6.612], [5.406, 2.809, 2.971], [6.167, 0.28, 8.551], [5.168, 0.052, 4.008], [3.637, 10.173, 7.128], [3.426, 3.447, 10.424], [5.37, 1.422, 0.132], [7.883, 8.514, 1.828], [2.434, 8.659, 1.72], [7.159, 0.293, 1.898], [7.99, 2.866, 1.9], [5.96, 4.865, 0.427], [1.149, 2.07, 6.586], [9.533, 0.324, 0.534], [1.352, 8.427, 7.562], [10.853, 7.606, 1.559], [6.903, 7.552, 8.311], [4.732, 9.959, 1.681], [3.491, 3.422, 7.316], [9.882, 8.684, 4.316], [2.955, 1.128, 8.712], [6.756, 3.553, 8.729], [0.181, 10.728, 8.601], [9.517, 2.531, 3.977], [8.288, 1.605, 9.746], [2.724, 10.43, 10.656], [3.202, 1.603, 1.901], [8.675, 9.234, 9.934], [5.959, 2.213, 6.398], [3.554, 8.519, 9.13], [8.654, 0.126, 7.37], [8.435, 5.508, 6.897], [7.673, 7.116, 4.247], [2.214, 7.493, 4.35], [4.196, 5.779, 9.017], [0.353, 5.042, 1.041], [10.705, 10.904, 5.8], [2.007, 10.41, 4.598], [3.331, 5.02, 1.91], [7.316, 4.325, 4.486], [1.256, 1.805, 10.663], [3.116, 2.269, 4.749], [9.428, 8.357, 6.906], [2.822, 6.119, 6.729], [4.995, 7.098, 0.801], [8.317, 5.826, 1.681], [8.931, 2.612, 6.795], [5.633, 6.412, 6.264], [4.981, 7.896, 3.895], [6.957, 9.195, 5.915], [10.712, 2.718, 8.795], [10.585, 2.409, 1.648], [8.112, 0.173, 4.224], [9.273, 3.914, 10.776], [9.741, 6.782, 9.539], [10.704, 10.94, 2.859], [0.701, 8.503, 10.028]], "Y": [[7.02, 3.134, 10.912], [0.78, 8.862, 5.456], [2.004, 4.138, 5.828], [6.664, 9.366, 3.485], [9.418, 4.376, 5.238], [1.437, 6.06, 2.686], [5.549, 9.309, 8.086], [7.012, 2.259, 4.478], [5.307, 4.578, 7.516], [9.808, 4.771, 8.412], [3.895, 1.3, 6.552], [3.449, 9.422, 3.448], [7.334, 10.781, 10.675], [1.86, 3.188, 8.834]]}}, "structure_relaxed_by_dft": {"cubic_cell_side_angstrom": 11.025, "positions_angstrom": {"Hf": [[3.354, 3.361, 2.978], [10.177, 8.806, 8.728], [7.539, 7.203, 6.426], [5.163, 0.896, 2.079], [4.022, 5.322, 0.001], [9.21, 7.526, 2.843], [8.914, 10.043, 5.708], [9.173, 0.921, 2.561], [2.277, 10.116, 8.661], [4.018, 8.657, 0.24], [10.255, 2.002, 10.769], [7.414, 1.681, 7.991], [0.393, 6.652, 10.757], [10.598, 1.303, 7.426], [3.962, 6.701, 5.176], [2.512, 6.851, 8.532], [3.091, 1.41, 10.824], [9.554, 4.462, 1.678]], "La": [[6.329, 5.301, 2.85], [7.327, 7.256, 10.601], [0.611, 9.999, 0.914], [0.923, 1.355, 4.233]], "O": [[2.504, 6.796, 10.804], [1.021, 5.505, 9.047], [1.46, 4.019, 3.603], [10.112, 5.582, 3.397], [5.878, 9.139, 10.374], [4.007, 4.927, 4.419], [0.027, 4.665, 6.482], [5.329, 2.845, 2.887], [6.381, 0.172, 8.745], [5.262, 0.181, 4.006], [3.708, 10.26, 7.256], [3.109, 3.437, 10.651], [5.179, 1.417, 0.091], [7.996, 8.852, 1.9], [2.511, 8.751, 1.678], [7.2, 0.954, 1.783], [7.781, 3.626, 2.186], [5.896, 4.756, 0.364], [1.195, 2.122, 6.536], [9.562, 0.26, 0.623], [1.363, 8.5, 7.564], [10.911, 7.625, 1.559], [6.932, 7.56, 8.297], [4.941, 9.907, 1.747], [3.656, 3.419, 7.108], [9.939, 8.69, 4.35], [2.771, 1.238, 8.781], [6.681, 3.428, 8.769], [0.197, 10.739, 8.637], [9.305, 2.275, 4.184], [8.384, 1.561, 9.845], [2.886, 10.382, 10.614], [3.148, 1.51, 1.971], [8.734, 9.249, 9.914], [6.033, 1.974, 6.441], [3.634, 8.462, 9.11], [8.75, 0.204, 7.312], [8.399, 5.487, 6.926], [7.664, 7.088, 4.19], [2.204, 7.545, 4.299], [3.939, 5.474, 8.971], [0.391, 5.077, 0.949], [10.784, 10.924, 5.849], [2.182, 10.503, 4.792], [3.309, 5.089, 1.908], [6.989, 4.151, 4.958], [1.078, 1.268, 0.114], [3.113, 2.316, 4.668], [9.439, 8.365, 6.897], [2.69, 6.176, 6.652], [5.047, 7.032, 0.738], [8.336, 6.148, 1.481], [9.098, 2.738, 7.147], [5.608, 6.463, 6.292], [4.912, 7.989, 3.986], [7.007, 9.204, 5.944], [0.032, 2.689, 8.976], [10.244, 2.517, 1.724], [8.085, 10.987, 4.127], [9.209, 3.923, 10.706], [9.794, 6.813, 9.519], [10.823, 10.906, 2.91], [0.769, 8.552, 10.004]], "Y": [[6.98, 3.021, 11.025], [0.83, 8.9, 5.468], [1.997, 4.173, 5.728], [6.613, 9.313, 3.571], [9.296, 4.292, 5.22], [1.394, 6.086, 2.675], [5.608, 9.325, 8.125], [6.895, 2.07, 4.391], [5.7, 4.302, 7.017], [9.883, 4.685, 8.385], [3.825, 1.274, 6.437], [3.437, 9.472, 3.437], [7.419, 10.717, 10.789], [2.169, 3.48, 8.716]]}}, "run_times": ["melt and quench on the learned potential PET-MAD-S 1.6 (with VASP's single points, to correct its pressure), 6 runs (96 to 99 atoms): 5,797 to 10,311 s each on 4 vCPUs (AMD EPYC).", "r²SCAN+rVV10 relaxation in VASP, 6 runs (96 to 99 atoms): 263 to 1,252 s each on 16 vCPUs (AMD EPYC, Intel Xeon).", "r²SCAN response to a field in VASP, 4 runs (96 to 99 atoms): 1,562 to 2,295 s each on 16 vCPUs (AMD EPYC, Intel Xeon).", "r²SCAN+rVV10 force constants in VASP, 4 runs (96 to 99 atoms): 520 to 931 s each on 16 vCPUs (AMD EPYC, Intel Xeon).", "r²SCAN+rVV10 elastic constants in VASP, 6 runs (96 to 99 atoms): 943 to 2,938 s each on 16 vCPUs (AMD EPYC, Intel Xeon).", "HSE06 levels in VASP, 4 runs (96 to 99 atoms): 229 to 458 s each on 16 vCPUs (AMD EPYC, Intel Xeon).", "r²SCAN optical spectrum in VASP, 4 runs (96 to 99 atoms): 640 to 1,844 s each on 16 vCPUs (AMD EPYC, Intel Xeon)."]}